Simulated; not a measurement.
{"material": "amorphous SiO₂ on monolayer WS₂", "family": "amorphous insulators on monolayer channels", "design": {"channel": "WS2", "host": "Si", "guest": "Si", "share": 0.1, "nitrogen": 0}, "what": "one periodic stack of amorphous SiO₂ and monolayer WS₂, with two interfaces", "formula": "W12H8O88S24Si42", "method": "A stack is periodic, with one perfect trigonal prismatic sheet of 12 formula units between the two faces of a film of the insulator. The film was melted and quenched alone by the learned potential PET-MAD, with every mass set to 25 u, and four hydrogens on each face, which extra anions balance (two H₂O in an oxide). Restraints kept it within 21 Å, the anions apart, and each hydrogen on an anion near its face. That potential, with D3's dispersion, laid the sheet on the film and set the stack's height. Then r²SCAN+rVV10 relaxed its atoms for up to about eight steps at Γ, and r²SCAN at one other k-point lined up the sheet and the film's middle by the potentials at their atoms. The insulator's edges are medians over 6 cells of the glass alone, which PET-MAD quenched and r²SCAN relaxed. They are from PBE0 with 1/ε∞ of exact exchange, in one snapshot of PET-MAD's zero-point and 300 K vibrations. The sheet is cut from the 2H crystal, as r²SCAN+rVV10 relaxes that. Its edges are the free sheet's in HSE06, each moved as spin–orbit coupling moves r²SCAN's. The code is our DFT code, but for the crystal, the spin–orbit shifts and the glass's ε∞, which are VASP's. VASP is version 6.6.1, in our patched build r9 for the channel, and its unpatched build for the permittivity. Stacks and cells of the glass are tested by their structures, with limits of our own, and those that fail are left out of the means. A stack fails if its film flew apart in the melt, if its film is polarised, if it holds a molecule of N₂, or if it partly crystallised. A cell of the glass fails for either of the last two reasons, and also counts as partly crystallised if neighbouring cations' bond-order vectors q₆ overlap by over 0.5 on average. One with a bond between two anions is also run in r²SCAN on 2×2×2 k-points, and fails unless it has a gap of at least 0.5 eV there. Any that fail several tests are counted under only one. The method's own check against measurements was made without these tests. A film counts as polarised if its ions' formal charges, such as −2 for O, add up to a dipole of over 15 e Å, or if its potential varies by over 1 eV with depth. That potential is r²SCAN's at the atoms, less the bulk glass's, averaged over each of six layers 3 Å deep, and without the part that the two surfaces share in the median of this design's films. In 1 of the 6 cells of the glass that count, the conduction edge passes over a different number of empty levels in the snapshot than at rest, so its shift with the vibrations is partly a change of level.", "check_against_measurements": {"summary": "This method failed its check, against 20 barriers for holes by photoemission on MoS₂ and WS₂ of one or more layers. A change of insulator was 1.31 eV off (root mean square), where 0.5 was allowed and predicting no change gives 1.28. The values were 1.0 eV off, and the worst, one each of TiO₂ and ZnO, 2.5 eV. Three changes of channel on silica were 0.95 eV off, against 0.57. Six conduction edges by internal photoemission were from 0.4 eV too low to 1.4 eV too high. These figures are from before hydrogen was tethered to the anions in the melt. The channel's gap, which the barrier for electrons subtracts, is unchecked, as are the density, the permittivity and the bonds.", "properties": {}}, "caveats": ["A stack has a gap if r²SCAN gives it over 0.3 eV at its one k-point. The others are averaged in, and the mean is unsound if they are the majority.", "By our own rule, a cell is partly crystallised if its cations' strongest Bragg peak is over half a perfect crystal's. Glassy ones have 0.15 to 0.4 of it, and some lie between.", "The hybrid's gaps of these glasses can miss those of real films by about 2 eV either way. Silica's is 9.9 eV against a measured 8.9 (Afanas'ev and Stesmans, 2000).", "The quick quench leaves defects in some films, such as molecules of water, or silicon with under four anions."], "caution": "Some of these results are doubtful; see the notes after them.", "against_photoemission": "In this design's mean, the barrier for holes is 0.89 eV above one group's measured value. In this design's estimate for four sheets, against channels of more than one layer, the insulator's conduction edge over the channel's valence edge is 0.59 eV above one group's measured value, and the barrier for holes is 0.77 eV above one group's measured value.", "this_stack": {"electron_barrier_ev": 2.907, "hole_barrier_ev": 4.833, "r2scan_gap_at_one_k_point_ev": 2.461}, "mean_of_all_stacks": {"electron_barrier_ev": 2.878, "hole_barrier_ev": 4.862, "percent_with_a_gap": 100.0}, "stacks_in_the_mean": "6 of 16", "partly_crystallised": false, "strongest_bragg_peak_of_the_cations": 0.189, "closest_pair_across_without_hydrogen": {"atoms": "S–O", "angstrom": 3.1}, "hydrogens_on_no_anion": 0, "oxygens_with_two_or_more_hydrogens": 1, "silicons_with_under_four_anions": 1, "quench_ps": 13.8, "structure_from_learned_potential": {"lattice_angstrom": [[10.97, 0.0, 0.0], [-5.485, 9.5, 0.0], [0.0, 0.0, 27.887]], "sites_fractional": [["W", 0.1775, 0.6818, 0.0521], ["S", 0.8435, 0.3483, 0.9958], ["S", 0.844, 0.3484, 0.1076], ["W", 0.3436, 0.0147, 0.0523], ["S", 0.0107, 0.6824, 0.9963], ["S", 0.0099, 0.6805, 0.1083], ["W", 0.1764, 0.1823, 0.052], ["S", 0.8456, 0.8496, 0.9967], ["S", 0.8421, 0.8478, 0.1081], ["W", 0.3445, 0.5159, 0.0511], ["S", 0.0099, 0.1812, 0.9961], ["S", 0.0101, 0.1827, 0.108], ["W", 0.5103, 0.8485, 0.0516], ["S", 0.1768, 0.515, 0.9956], ["S", 0.178, 0.5147, 0.1075], ["W", 0.5109, 0.3486, 0.0515], ["S", 0.1759, 0.015, 0.9972], ["S", 0.1776, 0.0168, 0.1085], ["W", 0.6765, 0.6818, 0.0514], ["S", 0.3438, 0.3476, 0.9956], ["S", 0.3452, 0.3505, 0.1071], ["W", 0.8432, 0.0153, 0.0522], ["S", 0.5108, 0.6826, 0.995], ["S", 0.51, 0.6819, 0.107], ["W", 0.6768, 0.1814, 0.0519], ["S", 0.3433, 0.8489, 0.996], ["S", 0.3441, 0.8484, 0.1082], ["W", 0.8438, 0.5151, 0.0519], ["S", 0.5094, 0.1804, 0.996], ["S", 0.5107, 0.1828, 0.1079], ["W", 0.0102, 0.848, 0.0528], ["S", 0.6777, 0.5149, 0.9955], ["S", 0.6765, 0.5156, 0.1074], ["W", 0.0104, 0.3482, 0.0517], ["S", 0.6774, 0.0156, 0.9959], ["S", 0.6761, 0.0151, 0.108], ["O", 0.3657, 0.4433, 0.688], ["O", 0.2423, 0.9543, 0.8074], ["Si", 0.2106, 0.6548, 0.7102], ["O", 0.3076, 0.4375, 0.2698], ["Si", 0.0995, 0.879, 0.5808], ["O", 0.865, 0.3001, 0.5205], ["O", 0.4983, 0.2515, 0.4315], ["O", 0.5346, 0.6992, 0.7312], ["O", 0.858, 0.4865, 0.829], ["O", 0.9327, 0.5655, 0.3796], ["O", 0.501, 0.019, 0.4196], ["O", 0.1876, 0.2464, 0.2054], ["O", 0.1288, 0.0076, 0.5453], ["O", 0.3712, 0.7694, 0.579], ["Si", 0.1758, 0.2768, 0.4568], ["Si", 0.8671, 0.7952, 0.7386], ["O", 0.6177, 0.3261, 0.6044], ["O", 0.287, 0.9819, 0.9008], ["O", 0.8488, 0.8052, 0.6817], ["O", 0.073, 0.5384, 0.6816], ["O", 0.9404, 0.7587, 0.4323], ["O", 0.1641, 0.9455, 0.6329], ["O", 0.1235, 0.5322, 0.553], ["O", 0.4145, 0.4613, 0.7795], ["O", 0.9183, 0.1815, 0.38], ["O", 0.3909, 0.4498, 0.8723], ["O", 0.1741, 0.5711, 0.396], ["O", 0.4055, 0.1982, 0.5544], ["Si", 0.6403, 0.5409, 0.4798], ["O", 0.8607, 0.1603, 0.2842], ["Si", 0.6089, 0.3753, 0.2486], ["Si", 0.4977, 0.5373, 0.8283], ["O", 0.9817, 0.3043, 0.5982], ["Si", 0.765, 0.4432, 0.6267], ["Si", 0.9402, 0.3894, 0.6989], ["O", 0.7822, 0.8574, 0.768], ["O", 0.7155, 0.7937, 0.5993], ["Si", 0.8817, 0.0785, 0.4255], ["O", 0.962, 0.257, 0.688], ["Si", 0.3194, 0.8045, 0.3013], ["O", 0.5484, 0.7029, 0.8246], ["O", 0.0167, 0.5641, 0.4663], ["Si", 0.3, 0.2807, 0.8775], ["O", 0.3181, 0.9363, 0.2723], ["O", 0.7226, 0.028, 0.553], ["O", 0.5931, 0.916, 0.6348], ["O", 0.2937, 0.998, 0.7161], ["Si", 0.4372, 0.349, 0.4116], ["Si", 0.1613, 0.5596, 0.4543], ["O", 0.1553, 0.2373, 0.6379], ["O", 0.2776, 0.6897, 0.4874], ["O", 0.2683, 0.2852, 0.4098], ["Si", 0.7272, 0.948, 0.6018], ["Si", 0.808, 0.3427, 0.7958], ["O", 0.2648, 0.5685, 0.7426], ["Si", 0.3894, 0.1034, 0.2878], ["O", 0.4995, 0.062, 0.8418], ["O", 0.7341, 0.4124, 0.2106], ["O", 0.3319, 0.754, 0.6725], ["O", 0.5042, 0.6441, 0.214], ["O", 0.4498, 0.8866, 0.3393], ["Si", 0.8568, 0.2281, 0.3353], ["O", 0.2901, 0.172, 0.2773], ["Si", 0.7437, 0.5128, 0.7984], ["Si", 0.6324, 0.0408, 0.8324], ["O", 0.8057, 0.635, 0.7584], ["O", 0.7692, 0.0837, 0.4608], ["Si", 0.7389, 0.1389, 0.5107], ["Si", 0.3946, 0.5419, 0.7336], ["O", 0.7384, 0.5729, 0.6376], ["Si", 0.6126, 0.5555, 0.334], ["Si", 0.312, 0.0406, 0.6603], ["O", 0.5941, 0.1432, 0.5015], ["O", 0.1599, 0.7902, 0.5538], ["O", 0.162, 0.196, 0.9044], ["O", 0.0265, 0.1339, 0.4543], ["O", 0.9366, 0.7784, 0.5913], ["O", 0.6748, 0.3563, 0.7732], ["Si", 0.1826, 0.8941, 0.755], ["O", 0.3647, 0.2061, 0.6613], ["O", 0.8864, 0.4847, 0.5868], ["Si", 0.9127, 0.5976, 0.4349], ["Si", 0.9638, 0.4078, 0.5626], ["O", 0.0322, 0.886, 0.7507], ["O", 0.7233, 0.6633, 0.3731], ["Si", 0.4796, 0.1133, 0.4595], ["Si", 0.3495, 0.0488, 0.8487], ["O", 0.4956, 0.4767, 0.4496], ["Si", 0.2717, 0.1214, 0.5195], ["O", 0.6029, 0.4788, 0.5334], ["O", 0.7064, 0.7089, 0.4694], ["Si", 0.4274, 0.6063, 0.266], ["O", 0.1662, 0.7409, 0.7463], ["O", 0.1587, 0.4131, 0.4657], ["Si", 0.5238, 0.0447, 0.3628], ["O", 0.3605, 0.7076, 0.2692], ["O", 0.8166, 0.8476, 0.8819], ["O", 0.2533, 0.2511, 0.5015], ["Si", 0.7984, 0.7663, 0.4198], ["O", 0.9279, 0.3832, 0.7563], ["O", 0.3201, 0.0422, 0.4807], ["Si", 0.0609, 0.5554, 0.3546], ["Si", 0.2348, 0.6979, 0.5437], ["O", 0.6405, 0.5308, 0.8355], ["O", 0.4178, 0.001, 0.6332], ["O", 0.4252, 0.1084, 0.3442], ["Si", 0.8091, 0.7399, 0.6279], ["O", 0.8034, 0.3803, 0.6731], ["O", 0.4978, 0.4103, 0.3592], ["O", 0.6621, 0.9786, 0.88], ["O", 0.1592, 0.6911, 0.32], ["O", 0.5994, 0.9382, 0.7855], ["O", 0.8793, 0.0466, 0.6274], ["O", 0.4183, 0.4074, 0.6017], ["O", 0.6874, 0.1566, 0.348], ["O", 0.5413, 0.2096, 0.2626], ["O", 0.6719, 0.4949, 0.2911], ["O", 0.755, 0.5022, 0.4568], ["O", 0.5383, 0.6355, 0.3092], ["O", 0.9703, 0.3994, 0.3294], ["Si", 0.323, 0.3236, 0.6476], ["O", 0.7654, 0.1957, 0.8203], ["O", 0.4742, 0.3772, 0.223], ["Si", 0.6169, 0.8028, 0.7765], ["O", 0.3735, 0.2107, 0.8473], ["Si", 0.5125, 0.3559, 0.5724], ["O", 0.8262, 0.92, 0.4069], ["Si", 0.9961, 0.2082, 0.6377], ["Si", 0.427, 0.8582, 0.6293], ["Si", 0.3128, 0.3063, 0.2448], ["H", 0.9461, 0.2124, 0.2661], ["H", 0.525, 0.5746, 0.2015], ["H", 0.815, 0.505, 0.2124], ["H", 0.1604, 0.1558, 0.1916], ["H", 0.2087, 0.9918, 0.9116], ["H", 0.7173, 0.9306, 0.8796], ["H", 0.8481, 0.8544, 0.9148], ["H", 0.7646, 0.7482, 0.8751]]}, "structure_after_r2scan": {"lattice_angstrom": [[10.97, 0.0, 0.0], [-5.485, 9.5, 0.0], [0.0, 0.0, 27.887]], "sites_fractional": [["W", 0.1921, 0.7304, 0.0518], ["S", 0.8583, 0.3969, 0.9952], ["S", 0.8592, 0.3971, 0.1077], ["W", 0.359, 0.0633, 0.0522], ["S", 0.0254, 0.731, 0.9956], ["S", 0.0249, 0.7292, 0.1083], ["W", 0.1911, 0.2307, 0.0521], ["S", 0.8594, 0.8978, 0.9958], ["S", 0.8571, 0.8967, 0.1081], ["W", 0.359, 0.5642, 0.0512], ["S", 0.0252, 0.2303, 0.9954], ["S", 0.0242, 0.2309, 0.1081], ["W", 0.5255, 0.8973, 0.0516], ["S", 0.1917, 0.5641, 0.9952], ["S", 0.1925, 0.5635, 0.1078], ["W", 0.5251, 0.3967, 0.0515], ["S", 0.1913, 0.0634, 0.997], ["S", 0.1916, 0.0634, 0.1084], ["W", 0.6914, 0.7303, 0.0514], ["S", 0.3576, 0.3955, 0.9953], ["S", 0.3594, 0.3986, 0.1076], ["W", 0.8585, 0.0644, 0.0518], ["S", 0.5255, 0.731, 0.9948], ["S", 0.5251, 0.7306, 0.1074], ["W", 0.6919, 0.2305, 0.0517], ["S", 0.359, 0.8972, 0.9957], ["S", 0.3591, 0.8964, 0.1083], ["W", 0.8585, 0.5636, 0.0516], ["S", 0.5243, 0.2292, 0.9954], ["S", 0.5257, 0.2309, 0.1082], ["W", 0.0244, 0.8961, 0.0524], ["S", 0.6919, 0.5635, 0.9951], ["S", 0.6913, 0.5638, 0.1078], ["W", 0.0252, 0.397, 0.0514], ["S", 0.6922, 0.0644, 0.9954], ["S", 0.6917, 0.064, 0.1081], ["O", 0.3618, 0.4346, 0.6865], ["O", 0.2446, 0.9454, 0.8069], ["Si", 0.2034, 0.6412, 0.7113], ["O", 0.308, 0.4228, 0.2703], ["Si", 0.0915, 0.8641, 0.58], ["O", 0.8599, 0.2851, 0.5208], ["O", 0.4927, 0.2373, 0.4314], ["O", 0.5279, 0.6915, 0.7301], ["O", 0.8506, 0.4764, 0.829], ["O", 0.9317, 0.5524, 0.3794], ["O", 0.4977, 0.0054, 0.4195], ["O", 0.1909, 0.2372, 0.2043], ["O", 0.1212, 0.991, 0.5436], ["O", 0.364, 0.7548, 0.5801], ["Si", 0.1714, 0.262, 0.4573], ["Si", 0.8607, 0.7843, 0.7396], ["O", 0.6097, 0.3105, 0.6053], ["O", 0.2643, 0.9716, 0.9008], ["O", 0.8493, 0.7924, 0.682], ["O", 0.0651, 0.5256, 0.6826], ["O", 0.9367, 0.7432, 0.4328], ["O", 0.1567, 0.9334, 0.6316], ["O", 0.1165, 0.5167, 0.5544], ["O", 0.4153, 0.4523, 0.7775], ["O", 0.9146, 0.1675, 0.3817], ["O", 0.3773, 0.437, 0.8694], ["O", 0.1713, 0.5565, 0.3967], ["O", 0.3977, 0.1791, 0.5552], ["Si", 0.6355, 0.5239, 0.4794], ["O", 0.8571, 0.1417, 0.286], ["Si", 0.6093, 0.3611, 0.249], ["Si", 0.4917, 0.527, 0.8275], ["O", 0.9683, 0.2902, 0.6003], ["Si", 0.7575, 0.4288, 0.6269], ["Si", 0.9329, 0.376, 0.7], ["O", 0.7756, 0.8512, 0.7659], ["O", 0.7088, 0.7808, 0.601], ["Si", 0.8777, 0.063, 0.4267], ["O", 0.9583, 0.2451, 0.6897], ["Si", 0.3186, 0.7899, 0.3011], ["O", 0.5428, 0.6924, 0.8234], ["O", 0.0112, 0.5475, 0.4665], ["Si", 0.2929, 0.2681, 0.8743], ["O", 0.3168, 0.9215, 0.2724], ["O", 0.7151, 0.0145, 0.5544], ["O", 0.5856, 0.9028, 0.6361], ["O", 0.2818, 0.9825, 0.7154], ["Si", 0.4315, 0.3349, 0.4113], ["Si", 0.1566, 0.5442, 0.4548], ["O", 0.1491, 0.2278, 0.6369], ["O", 0.2715, 0.6738, 0.4886], ["O", 0.2624, 0.2706, 0.4099], ["Si", 0.7202, 0.9349, 0.6033], ["Si", 0.7978, 0.3311, 0.7966], ["O", 0.2586, 0.5541, 0.7427], ["Si", 0.3885, 0.0891, 0.2873], ["O", 0.4903, 0.0407, 0.8483], ["O", 0.7355, 0.4, 0.2116], ["O", 0.3234, 0.7409, 0.6732], ["O", 0.5004, 0.6279, 0.213], ["O", 0.4479, 0.872, 0.3395], ["Si", 0.8546, 0.2131, 0.3362], ["O", 0.2898, 0.1581, 0.2767], ["Si", 0.7345, 0.502, 0.7997], ["Si", 0.6253, 0.0269, 0.8344], ["O", 0.7929, 0.6237, 0.7594], ["O", 0.7643, 0.0665, 0.4622], ["Si", 0.7331, 0.1239, 0.5113], ["Si", 0.3913, 0.5322, 0.7325], ["O", 0.732, 0.5592, 0.6379], ["Si", 0.6098, 0.5406, 0.3338], ["Si", 0.3034, 0.0273, 0.6599], ["O", 0.5895, 0.1298, 0.5014], ["O", 0.152, 0.7737, 0.5541], ["O", 0.1531, 0.1759, 0.8994], ["O", 0.0221, 0.1189, 0.4558], ["O", 0.9285, 0.7645, 0.5906], ["O", 0.6659, 0.346, 0.7738], ["Si", 0.1765, 0.881, 0.756], ["O", 0.3559, 0.1931, 0.6613], ["O", 0.8774, 0.471, 0.5863], ["Si", 0.9086, 0.582, 0.4346], ["Si", 0.9557, 0.3935, 0.5632], ["O", 0.0248, 0.8711, 0.7538], ["O", 0.7193, 0.6475, 0.3738], ["Si", 0.4755, 0.0995, 0.4591], ["Si", 0.3431, 0.0367, 0.8505], ["O", 0.4908, 0.4624, 0.4494], ["Si", 0.2665, 0.1051, 0.519], ["O", 0.5969, 0.4586, 0.5326], ["O", 0.7033, 0.6925, 0.4701], ["Si", 0.4267, 0.5915, 0.2653], ["O", 0.1596, 0.7272, 0.7475], ["O", 0.1542, 0.398, 0.4668], ["Si", 0.5214, 0.0305, 0.3625], ["O", 0.3599, 0.693, 0.2693], ["O", 0.8376, 0.8504, 0.874], ["O", 0.2515, 0.2372, 0.5014], ["Si", 0.7945, 0.7505, 0.4203], ["O", 0.9176, 0.3695, 0.7571], ["O", 0.3157, 0.0267, 0.4803], ["Si", 0.0594, 0.5408, 0.3547], ["Si", 0.228, 0.6823, 0.5445], ["O", 0.631, 0.5164, 0.8373], ["O", 0.4099, 0.9874, 0.6334], ["O", 0.4231, 0.0942, 0.344], ["Si", 0.8037, 0.7266, 0.6285], ["O", 0.7968, 0.3656, 0.6731], ["O", 0.4918, 0.3965, 0.359], ["O", 0.6651, 0.9642, 0.8796], ["O", 0.1587, 0.6759, 0.3203], ["O", 0.5906, 0.9282, 0.7861], ["O", 0.8721, 0.034, 0.629], ["O", 0.4114, 0.3922, 0.6004], ["O", 0.6853, 0.1426, 0.3487], ["O", 0.5412, 0.1948, 0.2626], ["O", 0.6709, 0.4783, 0.2924], ["O", 0.7501, 0.4857, 0.4559], ["O", 0.5393, 0.6228, 0.3082], ["O", 0.9684, 0.3839, 0.3303], ["Si", 0.3168, 0.312, 0.6469], ["O", 0.7533, 0.1846, 0.8218], ["O", 0.4758, 0.3644, 0.2234], ["Si", 0.6104, 0.7942, 0.7758], ["O", 0.3748, 0.2016, 0.8471], ["Si", 0.5051, 0.3382, 0.5722], ["O", 0.8229, 0.9048, 0.408], ["Si", 0.9891, 0.196, 0.6389], ["Si", 0.4193, 0.8447, 0.6302], ["Si", 0.3137, 0.2932, 0.2442], ["H", 0.9394, 0.1894, 0.2661], ["H", 0.5242, 0.5606, 0.2004], ["H", 0.818, 0.4914, 0.2137], ["H", 0.1713, 0.1552, 0.1857], ["H", 0.2007, 0.0042, 0.911], ["H", 0.7259, 0.9224, 0.8775], ["H", 0.9249, 0.9192, 0.8888], ["H", 0.8045, 0.7665, 0.8931]]}, "definitions": "The barrier for holes is the channel's valence edge less the insulator's, and that for electrons is the insulator's conduction edge less the channel's. By our own rule, the glass's valence edge passes over one filled level for every 20 anions, which in oxides usually puts it 0.2 to 0.7 eV under the highest, and with nitrogen can put it further. Its conduction edge passes over up to as many empty levels that are spread over fewer than ten atoms.", "notes_on_the_results": {"caveats": ["The barriers rest on the dipoles of the film's faces, which the potential and the assumed amount of hydrogen set, and the standard errors leave that out. The potential feels no long-range field, and nothing keeps a film unpolarised. So a stack's barriers are for the film's middle, between faces whose own can differ by up to 1 eV in the stacks that count. An insulator that is grown on a sheet may meet it quite differently, and its screening of the sheet's gap isn't included."]}, "run_times": ["r²SCAN and HSE06 on the channel in our DFT code, 2 runs (3 to 12 atoms): 22 to 28 s each on 16 vCPUs (AMD EPYC, Intel Xeon).", "melt, quench and vibrations of the glass with PET-MAD, 6 runs (117 atoms): 2,438 to 2,602 s each on 4 vCPUs (AMD EPYC).", "r²SCAN relaxation of the glass in our DFT code, 6 runs (117 atoms): 114 to 294 s each on 16 vCPUs (AMD EPYC, Intel Xeon).", "levels of the glass in our DFT code, once with HSE06 and twice with dielectric-dependent PBE0, 6 runs (117 atoms): 205 to 374 s each on 16 vCPUs (AMD EPYC, Intel Xeon).", "melt and quench of the film with PET-MAD, 16 runs (138 atoms): 1,742 to 2,291 s each on 4 vCPUs (AMD EPYC).", "relaxation of the sheet on the film with PET-MAD and D3, 16 runs (174 atoms): 296 to 808 s each on 4 vCPUs (AMD EPYC, Intel Xeon).", "r²SCAN+rVV10 relaxation of the stack in our DFT code, 16 runs (174 atoms): 62 to 359 s each on 16 vCPUs (AMD EPYC, Intel Xeon)."]}